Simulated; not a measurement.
{"property": "capture of carriers at a defect's level", "host": "silicon", "formula": "Si", "space_group": "Fd-3m", "defect": "C on a site of Si next to a vacancy of Si", "symbol": "C_Si–v_Si", "level": "(+1/0)", "series": ["Capture at the levels of C_Si–v_Si in silicon", "Capture at the (+1/0) level of C_Si in silicon, alone and with a neighbouring defect", "Capture at the (+1/0) level of v_Si in silicon, alone and with a neighbouring defect"], "method": "Every value is calculated by DFT, and not measured, in our plane-wave PAW DFT code. Each is under its method's name: the screened hybrid HSE06; DD-r²SCAN, which is r²SCAN with a share of 1/ε∞ = 0.089 of unscreened exact exchange; the middle-range hybrid HISS; or plain r²SCAN, whose gap is too narrow. The cell has 216 sites, on r²SCAN's lattice, with a shifted 2×2×2 k-mesh and smooth cutoffs centred on 390 eV (HSE06, DD-r²SCAN, HISS and r²SCAN). Each charge's start came from a search of many sites, shapes and spins in r²SCAN and HSE06, on an earlier build. HSE06 relaxed those starts. To find two states that a downhill path joins, one charge's structure is then given the other charge and relaxed. Each method relaxed both states at those spins, and followed each along the line through the minima, with closed shells kept unpolarised. Lower electronic states were searched for at both minima's structures, and not at the other points. The points take a looser SCF tolerance than the default, which moved a test's energy by under 0.2 meV. Where the carrier leaves its orbital on the defect, the difference of the two curves is extended as a straight line. Levels have Kumagai and Oba's correction (Phys. Rev. B 89, 195205), and count from that method's own band edges. Cross-sections follow Alkauskas, Yan and Van de Walle (Phys. Rev. B 90, 075202), on each method's anharmonic curves. All take HSE06's electron–phonon coupling with the bands within 26 meV of the edge, uncorrected for the cell's charge, and a point charge's Sommerfeld factor at HSE06's harmonic mean mass. That analysis is by our own code. There is no spin–orbit coupling, dispersion term, vibrational entropy or narrowing of the gap by vibrations.", "lab_check": {"result": "This kind missed most of the marks that were set before it was compared with measurements. Only its levels passed. The figures are HSE06's, mostly for Si, Ge and GaN, and no gate oxide or silicon nitride was checked.", "levels": "Passed in HSE06 and DD-r²SCAN, and missed in the other two. 55 of 57 were found, and missed by 0.13 eV on average (10% of the gap), and by up to 0.67. DD-r²SCAN's missed by 0.13, HISS's by 0.18 and r²SCAN's by 0.28. Differences within a host missed by 0.14 eV, which is 90% of their mean size, though those over 0.2 eV had the right sign in 93% of pairs. The only three in oxides (Ga₂O₃ and ZnO) were all about 0.4 eV too shallow (34 to 71% of their depth). HSE06's gaps of GaN and AlN are 8% too narrow, and the other hybrids' 5 to 16% too wide. Oxides' gaps may be further off.", "relaxation_energies": "Missed. 20 were too large by 0.17 eV on average (53% of the measured mean), as an offset and not a factor, and the other hybrids' were larger still. In GaN about 0.07 eV of that comes from how the measured ones are defined. Changes within a host were good to 28%, and those over 0.1 eV had the right sign in 96% of pairs. Ten phonon energies were 37% too low, largely as they leave out the ions beyond the cell.", "light": "Missed. All 16 energies were too low, by 0.45 eV on average (17%; DD-r²SCAN's missed by 12% and HISS's by 11%) and by up to 1.3 in ZnO, though changes over 0.2 eV within a host all had the right sign. Ten widths in GaN were within 11% on average, but their order was unreliable.", "cross_sections": "Missed badly. 30 of 44 got a value. The 16 that release under three times their relaxation energy were off by a median factor of 10, and by up to 10⁵. The other 14 were off by a median factor of about 6,000, and by up to 10¹⁰ or more, nearly all too low, as were all 7 at attractive centres.", "barriers": "Missed. The cross-sections' own had a value for only 11, which missed by 0.02 eV on average, or as much as their size. Of the 16 classical barriers on the curves, 8 were under 0.1 eV, and the rest were 0.12 to 2.3 eV. So a high barrier or a small cross-section here doesn't show that the real capture is slow."}, "known_error": "A random sample, of 69 levels of 25 defects, was repeated in HSE06 in a cell about twice as large, at one k-point. In gaps over 2 eV the levels moved by 0.3% of the gap on average, the relaxation energies by 1.5% of their mean and the barriers by 5% of theirs. In narrower gaps those were 1.3%, 7% and 27%, the last mostly in a few cases. Cross-sections typically moved under twofold, but at worst by over 10⁵ (in Ge). By the later, fuller set of those repeats, about one in nine distances between the minima, and one in seven Huang–Rhys factors, moved by 10% or more. Searching 26 crossings in all coordinates changed their barriers by about 20% of their mean, and lowered 5 by over 0.1 eV. In a small cell, VASP's HSE06 repeated 172 sums of the two relaxation energies to 0.3% of their mean in the wider gaps, and to 0.5% in the narrower. In one more it ended in another electronic state, and was 55% higher. A barrier that rests on an extended curve is rough. Searching 61 defects again, with three times the random moves, found a lower state at 7 of their 183 stable charges (4%).", "definitions": "Q is the mass-weighted distance along the straight line from the higher charge's minimum (x = 0) to the lower's (x = 1). A charge's relaxation energy is its energy at the other's structure above its own minimum. Its phonon energy is from the cell's curvature along Q about that minimum, and its Huang–Rhys factor counts the phonons in its relaxation. A barrier on the curves is the least classical energy at which the two states meet, with the carrier at its band's edge. Tunnelling or a crossing off the line can make a real activation energy far lower, and a repulsive centre's field adds to it. Marcus's is (released − λ)²/4λ, for the mean relaxation energy λ, where the two are within twofold. A capture is inverted if it releases more than the final charge's relaxation energy. Light's energies are vertical ones, between the level and that band's edge. They're given where they lie in the gap and both charges keep the carrier on the defect, and don't show that it glows. A width is at half height, for a Gaussian. It takes one vibration along the line for all those in the cell, and so is narrower than they would give wherever soft and stiff ones both take part. A cross-section is for direct capture by many phonons alone, into one final structure, and is the coefficient over √(3kT/m), with the density-of-states mass. It leaves out capture through excited or hydrogen-like states, other vibrations, Auger capture and light, so a real one can be far larger. The carrier is taken to be in its band, though many oxides trap holes by themselves. A host's atom between the sites, with an empty site beside it, has sometimes just swung aside by about 1 Å, with its bonds whole. A small v is a vacancy.", "notes_with_values_in_HSE06_unless_they_name_another_method": ["Some of these results are doubtful; see the notes after them."], "band_gap_eV": {"HSE06": 1.14, "DD-r²SCAN": 1.15, "HISS": 1.42, "r²SCAN": 0.77}, "level_above_valence_band_eV": {"HSE06": 0.21, "DD-r²SCAN": 0.19, "HISS": 0.34, "r²SCAN": 0.06}, "distance_between_the_minima_u½Å": {"HSE06": 3.82, "DD-r²SCAN": 3.56, "HISS": 3.93, "r²SCAN": 3.38}, "longest_move_of_an_atom_Å": {"HSE06": 0.38, "DD-r²SCAN": 0.35, "HISS": 0.4, "r²SCAN": 0.33}, "states": [{"charge": 1, "net_spin_μB": 1, "structure_in_HSE06": "One C lies 0.57 Å from a 4-fold site of Si, with 3 Si at 1.91 Å. A 4-fold site of Si is empty, 2.93 Å from the C.", "relaxation_energy_eV": {"HSE06": 0.15, "DD-r²SCAN": 0.15, "HISS": 0.21, "r²SCAN": 0.12}, "phonon_energy_meV": {"HSE06": 12, "DD-r²SCAN": 13, "HISS": 14, "r²SCAN": 12}, "Huang_Rhys_factor": {"HSE06": 13.0, "DD-r²SCAN": 12.0, "HISS": 15.0, "r²SCAN": 10.0}}, {"charge": 0, "net_spin_μB": 0, "structure_in_HSE06": "One C lies 0.57 Å from a 4-fold site of Si, with 3 Si at 1.91 Å. A 4-fold site of Si is empty, 2.93 Å from the C.", "relaxation_energy_eV": {"HSE06": 0.22, "DD-r²SCAN": 0.16, "r²SCAN": 0.16}, "phonon_energy_meV": {"HSE06": 15, "DD-r²SCAN": 14, "HISS": 15, "r²SCAN": 13}, "Huang_Rhys_factor": {"HSE06": 14.0, "DD-r²SCAN": 12.0, "HISS": 9.1, "r²SCAN": 12.0}}], "electron_capture": {"reaction": "C_Si–v_Si(+1) + e⁻ → C_Si–v_Si(0)", "centre": "attractive", "energy_released_eV": {"HSE06": 0.93, "DD-r²SCAN": 0.96, "HISS": 1.08, "r²SCAN": 0.71}, "barrier_rests_on_an_extended_curve_in": "HSE06, HISS and r²SCAN", "barrier_on_the_curves_eV": {"HSE06": 0.88, "DD-r²SCAN": "not found, as too few points count", "HISS": "1.3 to 2.0, by where the extension begins", "r²SCAN": 0.85}, "Marcus's_barrier_eV": {"HSE06": 0.74, "DD-r²SCAN": 1.0, "HISS": 1.2, "r²SCAN": 0.59}, "emitted_light_eV": {"HSE06": 0.71, "DD-r²SCAN": 0.79, "HISS": 0.94, "r²SCAN": 0.55}, "its_width_at_0_K_eV": {"DD-r²SCAN": 0.06}, "absorbed_light_that_frees_the_carrier_eV": {"HSE06": 1.08, "DD-r²SCAN": 1.11, "HISS": 1.29}, "doubts_on_the_cross_section": "In HSE06 the capture releases over three times its relaxation energy, where one vibration gives far too little, and other routes usually take over. An attractive centre often captures much faster through its hydrogen-like states.", "direct_multiphonon_cross_section_at_300_K_cm²": {"HSE06": 2.2e-24, "r²SCAN": 1.8e-23}, "in_HSE06": {"coupling_eV_per_u½Å": 0.0063, "coupling_taken_at": "C_Si–v_Si(0)", "Sommerfeld_factor_at_300_K": 7.4, "coefficient_at_300_K_cm³_per_s": 4.6e-17, "cross_section_cm²": {"150 K": "under 1e-24", "450 K": 5.3e-22}}}, "hole_capture": {"reaction": "C_Si–v_Si(0) + h⁺ → C_Si–v_Si(+1)", "centre": "neutral", "energy_released_eV": {"HSE06": 0.21, "DD-r²SCAN": 0.19, "HISS": 0.34, "r²SCAN": 0.06}, "barrier_on_the_curves_eV": {"HSE06": 0.03, "DD-r²SCAN": 0.01, "HISS": 0.19, "r²SCAN": 0.01}, "Marcus's_barrier_eV": {"HSE06": 0.0, "DD-r²SCAN": 0.0, "HISS": 0.04, "r²SCAN": 0.01}, "emitted_light_eV": {"HSE06": 0.06, "HISS": 0.14}, "its_width_at_0_K_eV": {"HISS": 0.08}, "absorbed_light_that_frees_the_carrier_eV": {"HSE06": 0.43, "DD-r²SCAN": 0.36, "HISS": 0.48, "r²SCAN": 0.22}, "doubts_on_the_cross_section": "The coupling was taken at a minimum beyond the stretch over which the curves follow one orbital, so it may be another orbital's. The coupling is that of one of several orbitals of nearly the same energy, so the carrier's own may differ.", "direct_multiphonon_cross_section_at_300_K_cm²": {"HSE06": 3e-14, "DD-r²SCAN": 4e-14, "HISS": 1.4e-15, "r²SCAN": 9e-15}, "its_range_among_the_hybrids_in_decades": 1.5, "in_HSE06": {"coupling_eV_per_u½Å": 0.012, "coupling_taken_at": "C_Si–v_Si(+1)", "Sommerfeld_factor_at_300_K": 1.0, "coefficient_at_300_K_cm³_per_s": 4.6e-07, "cross_section_cm²": {"150 K": 2.9e-14, "450 K": 2.8e-14}, "its_activation_energy_near_300_K_eV": 0.0}}, "agreement_between_methods": {"the_level_lies": {"in the gap's lower half": "HSE06, DD-r²SCAN, HISS and r²SCAN"}, "the_lower_barrier_on_the_curves_is": {"the hole's": "HSE06 and r²SCAN"}, "the_electron's_capture_is": {"inverted": "HSE06, DD-r²SCAN, HISS and r²SCAN"}, "the_hole's_capture_is": {"inverted": "HSE06, DD-r²SCAN and HISS", "not inverted": "r²SCAN"}, "range_of_λ_among_the_hybrids_as_percent_of_its_mean": 15}, "atoms_in_HSE06": {"orbital_that_takes_the_carrier": "By Löwdin's projections at x = 0.5 and one k-point, which can make like atoms differ, it has 42% on Si5 (mostly p) and 9% on Si4 (mostly p), and 15% on the half of the atoms that is furthest from the defect.", "bonds_and_near_distances_that_change_most_Å_from_+1_to_0": ["Si4–Si6 3.672 → 2.934", "Si6–C1 4.346 → 4.175", "Si4–C1 4.344 → 4.175", "Si6–Si10 2.370 → 2.483", "Si4–Si9 2.370 → 2.483", "Si11–Si9 2.400 → 2.440", "Si12–Si10 2.400 → 2.440", "Si5–Si7 2.370 → 2.335", "Si5–Si8 2.370 → 2.335"], "shortest_distances_between_a_vacancy's_neighbours_Å": ["Si–Si 3.67 → 2.93 (3.85 in the perfect crystal)", "Si–Si 3.67 → 3.67 (3.85 in the perfect crystal)", "Si–Si 3.67 → 3.67 (3.85 in the perfect crystal)", "Si–C 4.34 → 4.18 (3.85 in the perfect crystal)", "Si–C 4.35 → 4.18 (3.85 in the perfect crystal)", "Si–C 4.34 → 4.40 (3.85 in the perfect crystal)"], "columns": "atom | place at x = 0, in Å from the defect's middle | move to x = 1, in Å | moments at x = 0 and 1, in μB", "nearest_atoms": ["C1 | -0.84 0.84 0.84 | 0.00 0.00 0.00 | 0.47 -0.47", "Si1 | -1.75 -0.56 1.75 | 0.01 -0.01 -0.01 | 0.04 -0.04", "Si2 | 0.56 1.75 1.75 | 0.00 0.01 -0.01 | 0.04 -0.04", "Si3 | -1.75 1.75 -0.56 | 0.01 0.01 0.00 | 0.04 -0.04", "Si4 | 2.21 -2.21 0.39 | -0.30 -0.01 -0.22 | 0.01 0.03", "Si5 | 2.21 0.39 -2.21 | 0.05 0.13 -0.05 | 0.01 0.46", "Si6 | -0.39 -2.21 -2.21 | 0.22 -0.01 0.30 | 0.01 0.03", "Si7 | 0.82 1.81 -3.50 | 0.04 0.07 -0.04 | 0.00 0.04", "Si8 | 3.50 1.81 -0.82 | 0.04 0.07 -0.04 | 0.00 0.04", "Si9 | 3.50 -0.82 1.81 | -0.14 -0.05 -0.14 | 0.00 0.00", "Si10 | -1.81 -0.82 -3.50 | 0.14 -0.05 0.14 | 0.00 0.00", "Si11 | 4.88 -2.20 3.20 | -0.08 0.02 -0.08 | 0.00 0.00", "Si12 | -3.20 -2.20 -4.88 | 0.08 0.02 0.08 | 0.00 0.00"]}, "curves_in_HSE06": {"columns": "x | Q in u½Å | the cell's energy in eV above its own minimum, of C_Si–v_Si(+1) | of C_Si–v_Si(0). Brackets mark a point that the curve leaves out, as one charge's electrons are changing their state there or before it, and a dash one that wasn't obtained.", "points": ["-2.30 | -8.81 | 2.603 | –", "-1.76 | -6.74 | 1.416 | –", "-1.24 | -4.74 | 0.631 | –", "-0.80 | -3.05 | 0.231 | (0.435)", "0.00 | 0.00 | 0.000 | (0.216)", "0.25 | 0.96 | 0.014 | 0.156", "0.50 | 1.91 | 0.048 | 0.077", "0.75 | 2.87 | 0.094 | 0.022", "1.00 | 3.82 | 0.154 | 0.000", "1.66 | 6.33 | 0.590 | 0.318", "1.85 | 7.06 | 0.933 | 0.647", "2.11 | 8.06 | 1.789 | 1.494", "2.31 | 8.84 | 3.008 | 2.710"]}, "host_crystal": {"primitive_cell_Å": ["0.0000 2.7221 -2.7221", "-2.7221 -2.7221 0.0000", "0.0000 2.7221 2.7221"], "supercell_matrix": [[-3, -6, -3], [-3, 0, 3], [-3, 0, -3]], "nearest_image_Å": 16.3, "means_over_directions_in_HSE06": {"optical_permittivity": 11.22, "static_permittivity": 11.2}, "masses_of_one_band_and_valley_in_HSE06": {"electron": {"density_of_states": 0.32, "harmonic_mean": 0.26}, "hole": {"density_of_states": 0.57, "harmonic_mean": 0.22}}}, "notes_on_the_results": {"notes_with_values_in_HSE06_unless_they_name_another_method": ["In the search for starts C_Si–v_Si(0) had another spin within 0.1 eV, so its spin is undecided.", "In r²SCAN the search's lowest C_Si–v_Si(0) had a net spin of 2 μB, but that method's values here are at HSE06's spin.", "C_Si–v_Si(0) has opposed moments, and may be a broken-symmetry stand-in for its true spin state.", "In HSE06, HISS and r²SCAN the carrier changes its orbital on the defect between the minima. The curves keep to one orbital, so barriers beyond that change are less sure."]}, "run_times": ["HSE06 relaxation and search for lower electronic states in our DFT code, 3 runs (215 atoms): 40 to 60 s each on one H200.", "HSE06 in our DFT code: both charges' relaxations, the points of both curves, and the searches for lower electronic states (215 atoms): 409 s on one H200.", "HSE06 relaxation of the perfect supercell, and band edges in the primitive cell, in our DFT code (216 atoms): 16 s on one H200.", "HSE06 electron–phonon couplings with the band edges in our DFT code (215 atoms): 398 s on one H200.", "DD-r²SCAN in our DFT code: both charges' relaxations, the points of both curves, and the searches for lower electronic states (215 atoms): 684 s on one H200.", "DD-r²SCAN relaxation of the perfect supercell, and band edges in the primitive cell, in our DFT code (216 atoms): 20 s on one H200.", "HISS in our DFT code: both charges' relaxations, the points of both curves, and the searches for lower electronic states (215 atoms): 504 s on one H200.", "HISS relaxation of the perfect supercell, and band edges in the primitive cell, in our DFT code (216 atoms): 29 s on one H200.", "r²SCAN in our DFT code: both charges' relaxations, the points of both curves, and the searches for lower electronic states (215 atoms): 2,103 s on 32 vCPUs (AMD EPYC).", "r²SCAN relaxation of the perfect supercell, and band edges in the primitive cell, in our DFT code (216 atoms): 44 s on 32 vCPUs (AMD EPYC)."]}